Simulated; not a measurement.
{"formula": "Ca2Pt2Ga3Ge", "space_group": "Cm", "property": "orbital make-up of the electronic states", "method": {"name": "r²SCAN, with Löwdin's projections of the states", "program": "our DFT code", "known_error": "In our tests on 61 crystals, our DFT code and VASP agreed within 0.05 eV on a centre and 1 point on a share nine times in ten, but another choice of orbitals often changes a share by 10 to 60% of itself, and typically moves a centre by 0.1 eV, or by 0.3 for an early metal's d and 0.7 for a metal's p."}, "notes": ["Our DFT code projects the states on free atoms' orbitals, made orthogonal by Löwdin's method, and our own script averages over energy, so counts and shares are approximate.", "A shell's centre is the mean energy of the middle 80% of its filled states, over all its element's atoms, and its marks are the means around their 10% and 90% points. Its count includes its share of the bonds, so a formally empty shell has one too.", "Energies are from the Fermi level, and states are counted down to −12 eV, or −17 for Ga 4s, Ga 4p, Ge 4s and Ge 4p. A shell may have gaps between its marks, so its centre is a mean and needn't be a level. Weight in a distant band can pull a mark far out, and the centre too.", "Densities of states are of both spins, and are converged to about 5%, except beside narrow peaks and in dips. Those at the Fermi level are averaged over about 0.1 eV, so beside a steep edge they take in its tail.", "The rest of the states lies in shells that aren't named, such as most elements' outer s, or in no orbital, as between the atoms. Most metals' empty p shells aren't projected on, so their neighbours' counts and shares take in part of that weight.", "The empty d shell of Ca is projected on for the shares, and not for the counts.", "The d shell of Ca is wide enough to take in part of the neighbours' states, so its weight at the Fermi level can be too high.", "These states are calculated without spin–orbit coupling, which would split Pt 5d."], "values": {"filled_shells": {"Pt 5d": {"electrons_per_atom": 9.0, "centre_eV": -3.7, "lower_mark_eV": -5.3, "upper_mark_eV": -2.1}, "Ga 4s": {"electrons_per_atom": 1.3, "centre_eV": -6.46, "lower_mark_eV": -9.3, "upper_mark_eV": -1.7}, "Ga 4p": {"electrons_per_atom": 2.4, "centre_eV": -3.11, "lower_mark_eV": -7.5, "upper_mark_eV": -0.5}, "Ge 4s": {"electrons_per_atom": 1.5, "centre_eV": -8.72, "lower_mark_eV": -10.6, "upper_mark_eV": -2.6}, "Ge 4p": {"electrons_per_atom": 3.1, "centre_eV": -3.3, "lower_mark_eV": -6.7, "upper_mark_eV": -0.6}}, "states_at_the_fermi_level_per_eV_per_atom": 0.34, "mean_states_per_eV_per_atom_in_ranges_from_the_fermi_level": {"−1.5 to 0 eV": 0.45, "−0.3 to 0 eV": 0.39, "0 to 0.3 eV": 0.32, "0 to 1.5 eV": 0.27}, "shares_at_the_fermi_level_percent": {"Ga 4p": 37, "Ca 3d": 22, "Pt 5d": 15, "Ge 4p": 12, "Ga 4s": 5, "Ge 4s": 1, "the rest": 8}, "states_at_the_fermi_level_per_eV_per_atom_of_its_element": {"Ca 3d": 0.3, "Pt 5d": 0.21, "Ga 4s": 0.048, "Ga 4p": 0.34, "Ge 4s": 0.04, "Ge 4p": 0.32}}, "structure": {"cell": {"a": 10.324, "b": 4.287, "c": 6.817, "beta": 90.79}, "sites": [["Ca", "2a", 0, 0, 0], ["Ca", "2a", 0.1514, 0, 0.5007], ["Pt", "2a", 0.2833, 0, 0.997], ["Pt", "2a", 0.8674, 0, 0.508], ["Ga", "2a", 0.4339, 0, 0.3064], ["Ga", "2a", 0.7184, 0, 0.1988], ["Ga", "2a", 0.7122, 0, 0.8075], ["Ge", "2a", 0.4392, 0, 0.6973]], "relaxed_in": "r²SCAN", "starting_structure": "a calculated one from the Open Quantum Materials Database"}, "ground_state": {"method": "r²SCAN", "program": "our DFT code", "energy_above_hull_meV_per_atom": 21, "magnetic_order": "none"}, "notes_on_the_results": {"notes": ["Within 1.5 eV of the Fermi level the density of states, per eV and atom and averaged over about 0.1 eV, is highest (0.59) at −1.10 eV. Within 1.5 eV of the Fermi level it is lowest (0.24) at +0.80 eV."]}, "run_times": {"this_property": ["Our DFT code, r²SCAN single point with density of states, 2 runs (8 atoms, 405 k-points, 2,890-point k-mesh for the density of states): 61 to 75 s each on 16 vCPUs (AMD EPYC).", "Of these, the runs added for the analysis of the shells (methods run: r²SCAN) used 20 vCPU-minutes.", "Of these, the runs added for the analysis of the Fermi level (methods run: r²SCAN) used 16 vCPU-minutes.", "A calculation may also rest on runs that weren't added for it."]}}